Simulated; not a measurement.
{"formula": "Sn(SCN)2", "space_group": "P-1", "property": "Mössbauer parameters", "of": {"nucleus": "119Sn"}, "method": {"name": "r²SCAN+rVV10", "program": "dft", "known_error": "In our tests its isomer shifts missed 27 measured ones by 0.12 mm/s on average, and its splittings were typically a quarter off, and too large for tin(II)."}, "notes": ["The parameters are for atoms at rest. Velocities are for the γ ray of 23.87 keV. The splitting has the sign of eQVzz, for the excited level's tabulated quadrupole moment Q of −132 mb (Stone, IAEA, INDC(NDS)-0833, 2021).", "The isomer shift is against CaSnO₃ or SnO₂, from the density at the nucleus by a straight line that is fitted to the measured shifts of 27 sites. How well it ranks similar crystals hasn't been tested.", "Spin–orbit coupling is left out, which can move the gradients at and beside Sn. In our tests it moved some heavy elements' by next to nothing, and Bi's in Bi₂Se₃ by over half.", "The remaining notes are on the crystal's structure and ground state.", "The gap in r²SCAN+rVV10 is typically 20 to 30% too narrow, by our tests."], "values": {"sites": {"Sn": {"isomer_shift_mm_per_s": 3.53, "quadrupole_splitting_mm_per_s": 1.43, "Vzz_1e21_V_per_m2": -17.2, "asymmetry": 0.09, "Vzz_axis": "at 37° to its shortest bond (to N)"}}}, "structure": {"cell": {"a": 4.824, "b": 5.678, "c": 10.234, "alpha": 100.25, "beta": 96.84, "gamma": 93.66}, "sites": [["Sn", "2i", 0.1782, 0.1993, 0.2446], ["C", "2i", 0.1845, 0.3991, 0.8719], ["C", "2i", 0.2027, 0.748, 0.4999], ["N", "2i", 0.0809, 0.7737, 0.5935], ["N", "2i", 0.1402, 0.5904, 0.8498], ["S", "2i", 0.2619, 0.1399, 0.9038], ["S", "2i", 0.3826, 0.7175, 0.3753]], "relaxed_in": "r²SCAN+rVV10", "starting_structure": "a measured one from the Crystallography Open Database"}, "ground_state": {"method": "r²SCAN+rVV10", "program": "dft", "energy_above_hull_meV_per_atom": 360, "magnetic_order": "none"}, "notes_on_the_results": {"notes": ["By Löwdin's projections, Sn's valence shell holds 1.81 s and 1.44 p electrons, of which the p orbital along the axis of Vzz holds 0.60 electrons, and the two across it 0.42 each on average. These counts move charge from anions to cations, so they compare only between sites with like neighbours, and to about 0.03 electron. In our tests an imbalance of under 0.2 electron followed the gradient poorly. In a few test crystals an s electron was worth about +3.6 mm/s of shift, and a p electron −0.4."]}, "run_times": {"this_property": ["r²SCAN+rVV10 single point with electric field gradients (14 atoms, 144 k-points): 9 s on 16 vCPUs (AMD EPYC).", "r²SCAN+rVV10 single point (14 atoms, 144 k-points): 13 s on 16 vCPUs (AMD EPYC).", "Together these used 5.9 vCPU-minutes."]}}